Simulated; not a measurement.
{"what": "The passage of one In atom through monolayer 1H-MoSe₂ with two Se vacancies, one in each face and as close as they can be.", "series": ["Metals through monolayer 1H-MoSe₂ with two Se vacancies, one in each face and as close as they can be (the metal changes)", "In through openings in monolayer 1H-MoSe₂ (the opening changes)", "In through sheets with two chalcogen vacancies, one in each face and as close as they can be (the sheet changes)"], "method": "Plane-wave PAW DFT in our DFT code, with a smooth cutoff about 450 eV, Gaussian smearing of 0.01 eV, a dipole correction and a search for lower electronic states at each minimum and top. Structures, and every value that names no other method, are from r²SCAN+rVV10 on Γ alone, at its own lattice constant. The values of HSE06+rVV10, rev-vdW-DF2, RPBE are single points at those structures, and not their own minima or saddles. HSE06's rVV10 has our DFT code's own fitted damping. RPBE has no dispersion. Each value under energies includes the change that r²SCAN+rVV10 gave on a Γ-centred 3×3 k-mesh. The periodic cell is neutral, with one guest, and the sheet free-standing, with no substrate, metal film or field. Energies are static, with no zero-point or thermal terms, and with collinear spin and no spin–orbit coupling.", "search": "The learned potential PET-MAD-S 1.6 proposed the structures: it dropped the atom on up to ten spots of each face (or of one, where they're alike) and put it at 16 random places in the sheet, all within 2.5 Å of the defect's middle, and relaxed 14 ways through, of which 1 had its minima relaxed in DFT. The minima and tops given here were then relaxed in r²SCAN+rVV10, with every atom free and the cell fixed, the tops by a climbing elastic band. The atom was also dropped into the widest channel in r²SCAN+rVV10 itself. The path is the lowest over all those hops, which may be joined through copies by symmetry. Hops that looked far lower than the highest weren't climbed. No path was tried on which the atom stays behind in place of one of the sheet's, so a lower route may exist.", "lab_check": "The barriers are unchecked, as we found no measured one for a metal's passage through a known opening. Against related measurements, mostly on supported sheets or bulk crystals, r²SCAN+rVV10 missed two of our marks. Taking a top under the free atom's energy plus 0.3 eV as passable, it gave 4 of 5 reported outcomes (3 of them inferred with DFT's help), but not the only one that was blocked, Au at bilayer silica. For K on graphene it gave a binding 46% (0.46 eV) stronger, and a height just over 7% lower, than those on graphite, against marks of 25% and 7%. It met our marks on 6 bond lengths in graphene's holes (1.2% off on average; 4 are EXAFS fits of N-doped carbon powders) and on adatoms' sites and magnetism (5 of 6 right, but not Co's site).", "known_errors": "The search can miss a lower path or minimum. A second one, with other random starts and twice the effort, moved 5 of 58 random cases' barriers by over 0.1 eV: one down by 0.4 eV (53%), and four up by 8 to 14%. Another learned potential led DFT to a barrier over 0.1 eV lower in 2 of 27 (by 4 to 5%), and to such a deeper minimum in 1 of 28 (by 7% of its binding). Cells about twice as large moved 10 barriers by 0.05 eV on average (1.5% of their mean, but 45% of the smallest), and their binding energies by up to 7%, though the cases that depend most on the k-mesh weren't among them. In 4 cases VASP, on the same structures, differed by up to 0.02 eV in the barrier (at most 8%) and up to 0.13 eV in the binding energy (29% of that one).", "definitions": "A minimum counts if the guest has pulled none of the sheet's atoms from its place and lies within 3.3 Å of the defect's axis, or else only where no other was found. A landing is the lowest such one that an atom dropped from that side relaxed into, which can lie within the sheet, or at which the proposed paths stopped at over 2.2 Å from the middle on that side, if the way from there has the same top. A barrier is the path's top over that landing, so it leaves out the energy to get away again afterwards. The binding energy is the free atom's and the empty sheet's, less that of the deepest minimum that counts, which needn't lie on the path. A height is over the sheet's middle plane, as that lies about the atom. The solid metal is tetragonal In.", "doubts": ["Some of these results are doubtful; see the notes after them."], "empty_sheet": {"cell": "Mo27Se52", "unstrained_lattice_constant_A": 3.304, "faces_are_alike": true, "widest_straight_channel_radius_to_the_nuclei_A": 1.78, "cell_moment_muB": {"r²SCAN+rVV10": 0.0, "HSE06+rVV10": 0.0, "rev-vdW-DF2": 0.0, "RPBE": 0.0}, "highest_filled_and_lowest_empty_level_from_the_upper_vacuum_eV": {"r²SCAN+rVV10": [-5.6, -4.43], "HSE06+rVV10": [-5.84, -4.25]}, "about": "This is the lowest form that was found from starts near the plain cut. One whose atoms have hopped to other sites could be lower.", "largest_move_as_the_opening_relaxed_A": 0.28}, "free_atom_moment_muB": {"r²SCAN+rVV10": 1.0, "HSE06+rVV10": 1.0, "rev-vdW-DF2": 1.0, "RPBE": 1.0}, "energies": {"barrier_from_above_eV": {"r²SCAN+rVV10": 2.62, "HSE06+rVV10": 2.35, "rev-vdW-DF2": 2.69, "RPBE": 2.87}, "binding_energy_eV": {"r²SCAN+rVV10": 2.46, "HSE06+rVV10": 2.7, "rev-vdW-DF2": 2.28, "RPBE": 1.62}, "top_over_the_free_atom_eV": {"r²SCAN+rVV10": 0.15, "HSE06+rVV10": -0.35, "rev-vdW-DF2": 0.41, "RPBE": 1.25}, "deepest_minimum_over_the_solid_metal_eV": {"r²SCAN+rVV10": 0.18}, "top_over_the_solid_metal_eV": {"r²SCAN+rVV10": 2.8}, "deepest_minimum_over_an_adatom_on_the_perfect_sheet_eV": {"r²SCAN+rVV10": -1.26, "HSE06+rVV10": -1.38, "rev-vdW-DF2": -1.21, "RPBE": -1.14}, "top_over_an_adatom_on_the_perfect_sheet_eV": {"r²SCAN+rVV10": 1.36, "HSE06+rVV10": 0.97, "rev-vdW-DF2": 1.48, "RPBE": 1.73}}, "agreement": {"barrier_from_above": "The 4 functionals span 0.52 eV (20% of r²SCAN+rVV10's value), and agree on the sign.", "binding_energy": "The 4 functionals span 1.08 eV (44% of r²SCAN+rVV10's value), and agree on the sign.", "top_over_the_free_atom": "The 4 functionals span 1.60 eV (1067% of r²SCAN+rVV10's value), and differ in sign."}, "rates": {"about": "log₁₀ of the passages a second of an atom at the upper landing, by Arrhenius's law with an assumed, and not calculated, attempt frequency of 10¹³ per second. It leaves out getting away on the far side, and the atom's leaving by easier ways.", "at_100_C": {"r²SCAN+rVV10": -22.4, "HSE06+rVV10": -18.7, "rev-vdW-DF2": -23.3, "RPBE": -25.8, "spread_in_decades": 7.0}, "at_400_C": {"r²SCAN+rVV10": -6.6, "HSE06+rVV10": -4.6, "rev-vdW-DF2": -7.1, "RPBE": -8.5, "spread_in_decades": 3.9}}, "landing_from_above": {"height_A": 2.92, "nearest_neighbours_A": {"Mo": [3.32, 3.38, 3.38]}, "guest_hirshfeld_moment_muB": 0.01, "guest_bader_charge_e": 0.48, "largest_move_of_a_sheet_atom_A": 0.11, "cell_moment_muB": {"r²SCAN+rVV10": 1.0, "HSE06+rVV10": 1.0, "rev-vdW-DF2": 1.0, "RPBE": 1.0}, "highest_filled_and_lowest_empty_level_from_the_upper_vacuum_eV": {"r²SCAN+rVV10": [-4.9, -4.33], "HSE06+rVV10": [-5.26, -4.15]}}, "top_of_the_path": {"height_A": 1.68, "nearest_neighbours_A": {"Mo": [2.66, 2.78, 2.78]}, "guest_hirshfeld_moment_muB": 0.0, "guest_bader_charge_e": 0.35, "sheet_bonds_opened": ["Mo–Mo from 2.82 to 4.22 Å", "Mo–Mo from 2.82 to 4.22 Å"], "sheet_bonds_made": ["Mo–Mo from 3.49 to 2.78 Å", "Mo–Mo from 3.49 to 2.78 Å"], "largest_move_of_a_sheet_atom_A": 1.26, "cell_moment_muB": {"r²SCAN+rVV10": 1.0, "HSE06+rVV10": 1.0, "rev-vdW-DF2": 1.0, "RPBE": 1.0}, "highest_filled_and_lowest_empty_level_from_the_upper_vacuum_eV": {"r²SCAN+rVV10": [-4.85, -4.53], "HSE06+rVV10": [-5.2, -4.36]}, "energy_of_bending_the_sheet_alone_eV": 3.36}, "path": {"about": "From above to below, in r²SCAN+rVV10, without the finer mesh. Energies count from the landing from above, and the images' include the smearing's entropy.", "steps": [{"minimum_eV": 0.0, "height_A": 2.92, "nearest_neighbours_A": {"Mo": [3.32, 3.38, 3.38]}}, {"hop": "climbed", "top_eV": 2.6, "images_height_A": [2.92, 2.61, 2.17, 1.87, 1.68, 1.35, 0.93, 0.53, -0.0], "images_eV": [0.0, 0.28, 1.0, 1.65, 2.6, 2.57, 2.37, 2.27, 2.19], "images_cell_moment_muB": [1.0, 1.0, 1.0, 1.0, 1.0, 1.0, 1.0, 1.0, 1.0]}, {"minimum_eV": 2.19, "height_A": -0.0, "nearest_neighbours_A": {"Mo": [2.6, 2.61, 2.7]}}, {"hop": "climbed", "top_eV": 2.6, "images_height_A": [-0.0, -0.64, -1.23, -1.68, -1.95, -2.56, -2.92], "images_eV": [2.19, 2.3, 2.58, 2.6, 1.46, 0.39, 0.0], "images_cell_moment_muB": [1.0, 1.0, 1.0, 1.0, 1.0, 1.0, 1.0]}, {"minimum_eV": 0.0, "height_A": -2.92, "nearest_neighbours_A": {"Mo": [3.32, 3.38, 3.38]}}], "crosses_this_far_from_the_axis_A": 0.9}, "structures": {"about": "Cartesian positions in Å, from r²SCAN+rVV10, of the guest and of 24 of the sheet's atoms about its way.", "cell": [[14.866, 8.583, 0.0], [-14.866, 8.583, 0.0], [0.0, 0.0, 17.0]], "empty": ["Mo 3.24 -1.87 0.00", "Mo 1.41 0.81 0.00", "Se 3.15 0.02 1.65", "Se 3.15 0.02 -1.65", "Mo 4.89 0.96 0.00", "Mo -1.41 0.81 0.00", "Mo -3.28 3.76 0.00", "Se -1.59 2.72 1.65", "Se -1.59 2.72 -1.65", "Mo 0.00 3.74 0.00", "Se 1.59 2.72 1.65", "Se 1.59 2.72 -1.65", "Mo 3.28 3.76 0.00", "Mo -1.62 -4.72 0.00", "Mo -3.24 -1.87 0.00", "Se -1.56 -2.74 1.65", "Se -1.56 -2.74 -1.65", "Mo 1.62 -4.72 0.00", "Mo 0.00 -1.63 0.00", "Se 1.56 -2.74 1.65", "Se 1.56 -2.74 -1.65", "Mo -4.89 0.96 0.00", "Se -3.15 0.02 1.65", "Se -3.15 0.02 -1.65"], "landing_from_above": ["In 0.01 0.00 2.92", "Mo 3.25 -1.88 0.00", "Mo 1.41 0.92 -0.01", "Se 3.16 0.03 1.63", "Se 3.16 0.03 -1.64", "Mo 4.90 0.97 0.00", "Mo -1.37 0.79 0.01", "Mo -3.27 3.75 0.01", "Se -1.57 2.73 1.65", "Se -1.57 2.72 -1.64", "Mo 0.01 3.78 0.01", "Se 1.62 2.79 1.66", "Se 1.61 2.78 -1.66", "Mo 3.29 3.79 0.00", "Mo -1.63 -4.74 0.00", "Mo -3.26 -1.90 0.01", "Se -1.60 -2.79 1.66", "Se -1.60 -2.79 -1.66", "Mo 1.61 -4.73 0.00", "Mo -0.09 -1.69 -0.01", "Se 1.55 -2.75 1.63", "Se 1.56 -2.75 -1.64", "Mo -4.88 0.95 0.01", "Se -3.15 0.00 1.65", "Se -3.14 0.00 -1.64"], "top_of_the_path": ["In 0.46 0.26 1.80", "Mo 3.30 -1.89 0.07", "Mo 2.44 1.41 0.44", "Se 3.64 -0.21 1.90", "Se 3.30 0.03 -1.53", "Mo 5.11 0.78 0.03", "Mo -1.69 0.63 0.07", "Mo -3.26 3.72 -0.01", "Se -1.62 2.70 1.68", "Se -1.54 2.62 -1.57", "Mo 0.01 3.81 0.07", "Se 1.64 3.26 1.90", "Se 1.68 2.84 -1.53", "Mo 3.23 4.04 0.03", "Mo -1.70 -4.75 -0.02", "Mo -3.38 -1.95 0.03", "Se -1.75 -2.89 1.72", "Se -1.71 -2.80 -1.67", "Mo 1.59 -4.68 -0.01", "Mo -0.30 -1.78 0.07", "Se 1.53 -2.75 1.68", "Se 1.50 -2.64 -1.57", "Mo -4.97 0.90 -0.02", "Se -3.38 -0.07 1.72", "Se -3.28 -0.08 -1.67"]}, "notes_on_the_results": {"doubts": ["The top is a crossing of two electronic states, and not a smooth saddle. Other functionals would put that crossing elsewhere, so their single points there are probably too low."]}, "run_times": ["relaxation with r²SCAN+rVV10 in our DFT code (3 atoms): 7 s on 8 vCPUs (AMD EPYC).", "starting structures, relaxed by the learned potential PET-MAD-S 1.6 (79 atoms): 41 s on 4 vCPUs (AMD EPYC).", "r²SCAN+rVV10 relaxations in our DFT code, with searches for lower electronic states, 19 runs (79 to 80 atoms): 153 to 485 s each on 16 vCPUs (AMD EPYC).", "a search for resting places and paths, by the learned potential PET-MAD-S 1.6 (80 atoms): 1,032 s on 8 vCPUs (AMD EPYC).", "r²SCAN+rVV10 climbing elastic band in our DFT code, with a search for lower electronic states at its top, 2 runs (80 atoms): 3,229 to 4,438 s each on 16 vCPUs (AMD EPYC).", "single points in our DFT code, with searches for lower electronic states, by r²SCAN+rVV10, rev-vdW-DF2, RPBE, 4 runs (1 to 80 atoms): 237 to 2,099 s each on 16 vCPUs (AMD EPYC).", "HSE06+rVV10 single point in our DFT code, started from r²SCAN+rVV10's, with searches for lower electronic states, 3 runs (79 to 80 atoms): 44 to 63 s each on one H200.", "single points in our DFT code, with searches for lower electronic states, by r²SCAN+rVV10 (79 atoms): 678 s on 16 vCPUs (AMD EPYC).", "HSE06+rVV10 single point in our DFT code, started from r²SCAN+rVV10's, with searches for lower electronic states (1 atoms): 30 s on one H100.", "r²SCAN+rVV10 relaxation of the solid metal in our DFT code (1 atoms): 17 s on 8 vCPUs (AMD EPYC)."]}